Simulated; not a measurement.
{"formula": "Sr2VN3", "space_group": "C2/c", "property": "point defect", "of": {"defect": "N vacancy", "site": ["N", "8f", 0.2239, 0.3399, 0.3666]}, "method": {"name": "r²SCAN supercell at one k-point, searched from several starting structures in PBEsol, corrected for its size, and set against HSE06's band edges", "program": "VASP 6.6.1, with our DFT code for the band edges and the permittivity, and pydefect 0.10.1 for the correction", "known_error": "Seven anion vacancies' levels were 0.6 eV from measured ones on average; formation energies were 0.5 eV off for Schottky and Frenkel pairs, nearly all in halides, and a like calculation of neutral oxygen vacancies was 0.8 eV off."}, "notes": ["The remaining notes are on the crystal's structure and ground state.", "The gap in r²SCAN is typically 20 to 30% too narrow, by our tests."], "caution": "Some of these results are doubtful; see the notes after them.", "structure": {"cell": {"a": 5.703, "b": 10.987, "c": 12.296, "beta": 90.75}, "sites": [["Sr", "8f", 0.2456, 0.1109, 0.4228], ["Sr", "8f", 0.2464, 0.1973, 0.8539], ["V", "8f", 0.2449, 0.4978, 0.3359], ["N", "4e", 0, 0.0237, 0.25], ["N", "4e", 0, 0.5516, 0.25], ["N", "8f", 0.2239, 0.3399, 0.3666], ["N", "8f", 0.2394, 0.0894, 0.0467]], "relaxed_in": "r²SCAN", "starting_structure": "a calculated one from the Materials Project"}, "values": {"host_band_gap_eV": 2.54, "stable_charges": [3, 1], "further_charges_may_be_stable": true, "transition_levels": [{"charges": "+3/+1", "above_valence_band_eV": 0.88, "below_conduction_band_eV": 1.65}], "formation_energy_with_fermi_level_at_valence_band_top_eV": {"+3": -3.07, "+2": -2.1, "+1": -1.31}, "formation_energy_with_fermi_level_in_mid_gap_eV": -0.04, "growth_for_these_energies": {"favours_the_defect": "most", "chemical_potentials_from_elements_at_0_K_eV": {"N": -2.6}, "in_equilibrium_with": ["elemental Sr", "solid V₂N from the Materials Project"]}, "opposite_growth": {"chemical_potentials_from_elements_at_0_K_eV": {"N": -1.03}, "in_equilibrium_with": ["N₂ gas at 1000 K and 1 bar"], "adds_to_formation_energy_eV": 1.57}, "capture_of_a_carrier": {"charge_before": 3, "captures": "electron", "zero_phonon_line_eV": 1.56, "relaxation_energy_eV": 0.44, "mean_phonon_energy_meV": 74, "huang_rhys_factor": 6.0, "classical_barrier_to_nonradiative_capture_eV": 0.71, "emission_peak_if_radiative_eV": 1.12, "emission_width_at_300_K_eV": 0.45}}, "ground_state": {"method": "r²SCAN", "program": "our DFT code", "energy_above_hull_meV_per_atom": 0, "magnetic_order": "none"}, "notes_on_the_results": {"notes": ["Charges from +3 to +1 were calculated, in a supercell of 72 atoms whose images lie 10.2 Å apart. There, at one mean-value k-point, away from Γ, VASP relaxed eight defect structures with PBEsol, and then, with r²SCAN, the best at each charge that the defect held. A relaxation stops, often at its first step in the second functional, once it is predicted to gain under 4 meV more in the first or 8 meV in the second, and that gain is counted. One that runs out of steps may have up to 50 meV left. The size correction (after Kumagai and Oba) uses a static permittivity of 15 to 25 by axis. Of three sites it is on the one that is lowest at a charge of +3, by 1.92 and 2.02 eV in PBEsol. Its other charges were started only there, and on another site its levels may differ. Of the four sites that N has, only three were calculated.", "Aligned by the mean electrostatic potential, HSE06's valence-band top lies 0.40 eV below r²SCAN's, and its conduction-band bottom 0.28 eV above r²SCAN's, whose gap is 1.85 eV with the supercell's settings. Unless it is said below, a deep level stays put while those edges move, so its depth changes by that edge's shift.", "The level (+3/+1) takes more than one electron at once, but there the charge +2 lies 0.10 eV higher, so near that a negative U isn't shown. It isn't known whether the defect can turn negative.", "At a charge of +3, one N atom nearby moves 2.0 Å, to lie between two empty sites, and then has 2 V at 1.90 Å and 2 Sr at 2.60 Å. At a charge of +1, its nearest V (at first 1.78 Å away) moves about 0.15 Å outwards.", "At a charge of +3 the defect can capture an electron from the conduction-band bottom, which frees 1.56 eV. The atoms then move, by 1.8 amu^½ Å in mass-weighted distance, and give 0.44 eV to phonons, so the emission peaks at 1.12 eV. Of that relaxation, 0.20 eV is the correction for the cell's size, mostly for the ions' polarisation beyond it. The motion and its forces are only those within the cell. By the forces that set off that motion, the phonons' mean energy is 74 meV, and so the Huang–Rhys factor is 6.0. That makes the band 0.42 eV wide at half its height in the cold, and 0.45 eV at 300 K. The two states' parabolas cross 0.71 eV up, which is the classical barrier to capture without light. Any error in HSE06's gap passes into these energies. This capture is at the level (+3/+2), 0.98 eV above the valence-band top and 1.56 eV below the conduction-band bottom. That isn't among the levels above, since the state at a charge of +2 misses being stable by 0.10 eV where it comes nearest. In that state, with one unpaired electron and 56% of the atoms' spin on one V, one N atom nearby moves 1.8 Å, to lie between two empty sites, and then has 2 V at 1.85 to 2.08 Å and 2 Sr at 2.52 to 2.56 Å. Stiff modes rule the phonons' mean energy, so the Huang–Rhys factor is a lower bound. In our tests in GaN, this method's emission peaks were 0.15 to 0.9 eV too low.", "These further numbers aren't settled. With a calculated band mass of 0.78 free-electron masses, a hydrogen-like model would bind the electron at a charge of 0 by roughly 0.034 eV.", "No charge more negative than +1 was calculated. The defect may rearrange again to take more carriers, so which of those are stable isn't known.", "These numbers aren't settled, and are only for information. With the Fermi level at the valence-band top, the formation energy came out at 1.19 eV or less at a charge of 0. A bound isn't a run's energy, but that of the next charge with a weakly bound carrier added.", "N₂ is taken as no richer than at 1000 K and 1 bar, and all else is at 0 K. With the Fermi level less than 1.31 eV above the valence-band top its energy is below zero, so it would form until it had pushed the Fermi level back.", "Only the nearest neighbours are listed, so longer bonds may be left out. HSE06 often makes so wide a gap too narrow, by a few tenths of an eV or, in the widest, by over 2 eV, so levels may lie further from one edge or both than is given, and one just inside the true gap may be missed. The edges' error also passes into the formation energies of charged states, and of those with a shallow or localised carrier."]}, "run_times": {"this_property": ["Our DFT code, r²SCAN single point (24 atoms, 30 k-points): 16 s on 4 vCPUs (AMD EPYC).", "Our DFT code, HSE06 single point with band energies (24 atoms, 30 k-points, bands at 5 k-points): 4.6 min on 16 vCPUs (AMD EPYC).", "Our DFT code, r²SCAN single point with band energies (24 atoms, 75 k-points, bands at 4 k-points): 12 s on 16 vCPUs (AMD EPYC).", "Our DFT code, r²SCAN DFPT Γ-point phonons, permittivity and Born charges with their ground state (24 atoms, 48 k-points, further k-points of its own for the field's response): 99 s on 16 vCPUs (AMD EPYC).", "pydefect, finite-size charge corrections, 13 runs: 2 to 3 s each on 4 vCPUs, summing to 30 s.", "Its runs, timed or not, include those on the perfect crystal, and any on an element, but not those behind its hull of competing phases."]}}